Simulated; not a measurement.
{"formula": "Rb3RhF7", "space_group": "Cm", "property": "refractive index and optical absorption", "method": {"name": "r²SCAN by independent particles, moved to HSE06's gap, without excitons, local fields, phonons or spin–orbit coupling", "program": "dft", "known_error": "We have no test on magnets, and in our tests on 54 other crystals with direct gaps over 1.2 eV, it missed the refractive index measured below the gap by 3% on average."}, "notes": ["The onsets share the error of HSE06's gap. In our one test on a magnet of a 4d or 5d metal HSE06's gap was about 2 eV wider than the measured one, and in 44 magnetic insulators of 3d metals it missed by 0.7 eV on average.", "Coordinates of k are in the reciprocal axes of the conventional cell.", "The remaining notes are on the crystal's structure and ground state.", "r²SCAN can choose the wrong magnetic order, or give one to a crystal that really has none."], "caution": "Some of these results are doubtful; see the notes after them.", "structure": {"cell": {"a": 7.814, "b": 8.012, "c": 6.711, "beta": 89.45}, "sites": [["Rb", "2a", 0, 0, 0], ["Rb", "4b", 0.2536, 0.2531, 0.533], ["Rh", "2a", 0.4852, 0, 0.0384], ["F", "2a", 0.3179, 0, 0.2564], ["F", "2a", 0.6509, 0, 0.8174], ["F", "2a", 1.0081, 0, 0.5824], ["F", "4b", 0.109, 0.3321, 0.1753], ["F", "4b", 0.3594, 0.1672, 0.9031]], "relaxed_in": "r²SCAN", "starting_structure": "a calculated one from the Alexandria database"}, "values": {"refractive_index_at_long_wavelengths": 1.52, "electronic_permittivity": 2.32, "refractive_index_at_589_nm": 1.55, "refractive_index_at_589_nm_by_polarisation": {"at 38° from c": 1.52, "at 37° from a": 1.57, "along b": 1.57}, "birefringence_at_long_wavelengths": 0.038, "birefringence_at_589_nm": 0.052, "abbe_number": null, "onset_of_direct_absorption_at_1_per_μm_eV": 2.39, "onset_above_band_gap_eV": 0.06, "onset_of_direct_absorption_at_10_per_μm_eV": 5.42, "direct_absorption_at_589_nm_per_μm": 0, "efficiency_of_an_ideal_solar_cell_0.5_μm_thick_by_direct_absorption_percent": 4.5}, "ground_state": {"method": "r²SCAN", "program": "dft", "energy_above_hull_meV_per_atom": 39, "magnetic_order": "ferromagnetic", "kind_of_order_is_decided_in_this_method": false}, "notes_on_the_results": {"notes": ["Every transition is moved up by 1.83 eV, which makes the least direct gap 2.36 eV, as in HSE06. The band gap in HSE06 is 2.33 eV, and without phonons nothing is absorbed between the two.", "The transition across r²SCAN's least direct gap, at the zone-boundary point k = (0, 1, 0), is forbidden or nearly so: its Kane energy 2|p|²/m is under 0.01 eV. No transition at that point up to 3.0 eV higher has a mean Kane energy of 1 eV.", "Some polarisation reaches 1 per μm at 2.38 eV, but from 3.32 to 4.91 eV none does, and only at 5.03 eV do they all. The first polarisation lies along b and the last at 28° from c, 90° apart. In between, the strongest absorption falls back to 0.00 per μm, at 2.68 eV.", "Up to 9 eV, the mean ε₂, smoothed by 0.1 eV, has peaks of 2.2 at 5.6 eV, 0.26 at 6.5 eV, 1.7 at 7.7 eV and 3.1 at 8.2 eV.", "The mean index doesn't rise from 656 nm to 486, where it is 1.54 and 1.46, so it has no Abbe number.", "Sunlight (AM1.5G) offers 8.4 mA/cm² above the band gap of 2.33 eV, of which a film 500 nm thick on a mirror, with no reflection at its front, absorbs 2.4. With only the radiative loss of a perfect absorber with that gap, a film's efficiency would be 4.5%. That is as uncertain as the absorption near the edge.", "The shift exceeds the gap that it corrects, so the strength of the absorption near the edge is uncertain. Where that absorption is strong, the index is uncertain too, even at long wavelengths. In a magnet one shift for all transitions is crude, and those within an ion's own shell, which colour many such crystals, are missing.", "A weaker band lies below the main absorption, and the onset at 1 per μm may be either's.", "The remaining notes are on the crystal's structure and ground state.", "The crystal's relaxation moved far from the starting structure.", "The magnetic order is undecided, since the lowest states are too close to rank with confidence.", "Without a U, the gap in r²SCAN of a compound with moments on an open d shell can be several times too narrow.", "The ground state leaves out spin–orbit coupling, which is strong on Rh, and can change or remove the moments, and with them the order and any gap."]}, "run_times": {"this_property": ["HSE06 single point with band energies (11 atoms, 32 k-points, bands at 1 k-point, spin-polarised): 52 s on 16 vCPUs (Intel Xeon).", "r²SCAN single point with independent-particle optics (11 atoms, 192 k-points, 96-point k-mesh for the optics, 94 bands, k·p interpolation between the k-points, spin-polarised): 37 s on 16 vCPUs (Intel Xeon).", "r²SCAN single point with independent-particle optics (11 atoms, 192 k-points, 1 k-point for the optics, 21 empty bands, spin-polarised): 42 s on 16 vCPUs (Intel Xeon).", "Together these used 35 vCPU-minutes."]}}